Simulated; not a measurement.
{"material": "amorphous SiO₂/largely crystalline HfO₂ with an oxide layer of 75% Mg and 25% Ca", "family": "dipole layers between amorphous silica and largely crystalline hafnia", "design": {"dopant": "Mg", "codopant": "Ca", "share": 25}, "added_cations_1e14_per_cm2": {"Ca": 1.81, "Mg": 5.44}, "method": "Learned potentials made this structure. NEP89 quenched the two films, and PET-MAD relaxed them, and then, with every mass set to 25 u, melted the middle of the stack at 5000 K, held it at 3200 K for 4.5 ps, cooled it to 1400 K in 9 ps and then to 100 K, and relaxed it. r²SCAN at 500 eV (PAW, Γ point, dipole correction) then relaxed it for up to 12 steps, towards 0.12 eV/Å. Atoms tagged 0 stayed where the potentials put them, and those tagged 2 moved as one body. The undoped stacks' and crystalline oxides' values were calculated beforehand in the DFT code, with the same PAW files. A threshold shift is the vacuum step of a blank, which is the same stack with a layer of HfO₂, less this stack's.", "check_against_measurements": "This method missed its check: for six elements, differences between mean shifts were 0.32 V off, where 0.25 was allowed and predicting no change gives 0.44. That supports a large change's direction, and not its size. The other quantities are unchecked. No measured shift was compared for Ca.", "limits": "There is no silicon channel, gate metal or fixed charge, and the layer was put at the interface by hand. The potentials have no explicit long-range electrostatics. PET-MAD's energies favour large dipoles more than r²SCAN's do, so it probably exaggerates differences between layers. The slab's free faces can set its gap. The melt's height is fixed by an assumed volume for each oxide, which the added thickness mostly repeats.", "note": "This is one small glass. Its step scatters from glass to glass by 0.6 to 1.2 V, depending on the layer, so only the mean of many is a prediction. A state's shares are as the DFT code divides it among the atoms, and another division would give other shares.", "zero_of_the_shifts": "The blank only adds HfO₂ to HfO₂, which should shift nothing, yet its vacuum step lies 0.26 ± 0.05 V from that of the stack with no layer, for an unknown cause. So the zero of these shifts is unsure by about that much, and those from the blank were mostly more negative than the measured ones.", "threshold_shift_of_all_cells_V": {"mean": -0.391, "standard_error": 0.074, "cells": 128, "mean_from_the_stack_with_no_layer": -0.126}, "r2SCAN": {"vacuum_step_hafnia_less_silica_eV": -0.089, "slab_gap_eV": 4.02, "highest_filled_state_shares": {"Si": 0.04, "O": 0.94, "Hf": 0.0, "Mg": 0.0, "Ca": 0.02}, "lowest_empty_state_shares": {"Si": 0.01, "O": 0.54, "Hf": 0.38, "Mg": 0.05, "Ca": 0.01}, "threshold_shift_V": -0.308, "largest_force_left_eV_per_angstrom": 0.08, "dopants": {"Ca": {"effective_coordination_number": 5.11, "oxygen_bond_angstrom": 2.343, "share_of_its_oxygens_on_Si": 0.73, "share_of_its_oxygens_on_Hf": 0.55}, "Mg": {"effective_coordination_number": 4.14, "oxygen_bond_angstrom": 2.004, "share_of_its_oxygens_on_Si": 0.65, "share_of_its_oxygens_on_Hf": 0.55}}, "Si_O_Si_bridges": 39, "oxygens_on_one_Si": 18, "O_O_bonds": 0}, "structure_from_the_learned_potentials": {"cell_angstrom": [10.5, 10.5, 29.0], "elements": "Si O O Si Si Si Si O O Si Si O Si O O O O O O Si O O Si O O O O Si O Si O Si O O O O O O Si O O O Si O Si O Si Si O Si O Si Si O O Si O O O O O O O Si O Si O O O O O O O O O O Hf O O O O O O Hf Hf O Hf Hf Hf Hf O Hf O O Hf Hf Hf O O O O O O Hf Hf O O O O O O O Hf O O Hf O O O O O Hf O Hf O O O O O O O Hf O Hf O Hf Hf O O O Hf O Hf Hf Mg Ca Mg Mg Mg O O O O O O O Mg Ca Mg O", "tags": "1110011111001010100011011001101010001010101110000111001010011011011101011112112112111111121112112111212211211121221112212111221212211211211122111111111111111111", "positions_angstrom": [[7.078, 9.133, 15.63], [3.222, 5.496, 9.914], [3.815, 9.319, 12.363], [3.596, 3.694, 6.535], [5.059, 10.08, 8.355], [4.608, 3.253, 16.333], [0.342, 3.198, 12.398], [9.623, 10.028, 12.251], [6.75, 3.03, 13.754], [2.229, 8.945, 12.047], [6.963, 6.134, 8.122], [6.933, 4.547, 8.413], [0.062, 0.293, 11.134], [4.485, 0.013, 5.144], [4.876, 6.763, 11.453], [4.47, 0.942, 7.658], [0.094, 1.841, 11.533], [0.477, 1.61, 7.802], [4.698, 9.013, 7.207], [1.615, 8.083, 6.993], [0.177, 1.095, 14.744], [10.267, 5.927, 9.237], [4.222, 6.594, 6.488], [8.711, 3.988, 10.214], [4.474, 1.202, 11.683], [10.227, 4.294, 7.144], [6.672, 10.283, 8.521], [4.85, 10.137, 11.399], [3.09, 0.327, 14.711], [5.058, 1.201, 6.141], [9.249, 6.255, 11.634], [3.952, 9.093, 5.743], [9.997, 0.03, 9.643], [4.401, 7.62, 5.207], [2.312, 8.982, 5.784], [0.42, 6.954, 6.921], [1.62, 3.0, 13.392], [8.428, 6.353, 7.419], [2.977, 4.041, 9.307], [5.656, 6.439, 7.23], [1.567, 10.197, 11.254], [4.059, 3.789, 8.082], [4.778, 2.651, 11.029], [3.402, 2.848, 10.272], [7.474, 3.375, 9.373], [4.502, 2.638, 5.691], [7.608, 0.792, 7.622], [0.862, 3.185, 7.619], [8.03, 2.126, 8.494], [6.499, 6.553, 11.254], [1.36, 8.756, 13.408], [9.818, 5.186, 10.606], [9.959, 5.845, 7.66], [2.048, 3.235, 6.518], [7.01, 7.552, 12.407], [10.395, 0.1, 8.055], [6.876, 6.765, 9.676], [1.39, 3.783, 9.045], [3.802, 5.15, 5.886], [4.546, 9.758, 9.848], [6.189, 2.786, 10.243], [8.996, 0.065, 7.193], [0.547, 4.405, 11.346], [3.254, 6.359, 11.285], [0.916, 9.347, 7.794], [5.931, 4.276, 13.144], [4.727, 3.648, 12.289], [6.29, 10.141, 12.051], [6.688, 1.162, 6.306], [2.366, 7.709, 11.016], [2.917, 7.122, 7.402], [6.856, 5.084, 12.016], [3.977, 7.617, 20.544], [1.564, 3.63, 19.176], [9.973, 9.82, 18.688], [6.843, 0.322, 23.856], [9.659, 5.392, 16.731], [3.918, 2.371, 19.776], [8.773, 6.099, 22.216], [1.426, 8.378, 19.641], [1.366, 1.817, 16.981], [10.037, 4.058, 21.474], [2.802, 5.727, 12.632], [7.627, 2.844, 17.959], [0.436, 8.179, 17.856], [3.967, 2.96, 14.848], [3.301, 8.396, 18.882], [3.869, 9.328, 15.853], [0.207, 2.428, 20.401], [5.371, 5.899, 22.725], [9.248, 7.591, 19.98], [5.722, 2.276, 20.784], [6.589, 6.34, 17.788], [3.684, 9.49, 22.684], [6.063, 9.994, 18.895], [10.441, 6.048, 20.839], [7.71, 7.677, 21.509], [6.525, 1.405, 18.834], [7.421, 9.472, 17.217], [3.997, 10.302, 19.681], [6.755, 4.9, 23.699], [1.023, 4.869, 16.186], [0.475, 7.6, 21.98], [5.603, 9.941, 22.665], [10.104, 0.818, 17.199], [6.844, 8.47, 19.793], [7.517, 2.765, 21.766], [6.427, 6.119, 21.004], [6.387, 3.78, 19.402], [1.459, 0.879, 19.76], [2.095, 2.562, 21.6], [0.377, 6.047, 18.646], [2.847, 0.634, 21.428], [6.169, 7.969, 22.836], [8.284, 9.53, 14.537], [5.676, 5.57, 19.289], [4.884, 8.849, 17.652], [6.489, 0.354, 21.048], [4.729, 4.186, 21.702], [6.673, 7.622, 15.279], [3.617, 6.63, 23.227], [2.98, 4.086, 20.767], [3.709, 5.326, 19.193], [10.354, 9.749, 14.258], [8.652, 9.356, 22.127], [9.996, 0.89, 21.571], [2.551, 9.894, 17.477], [9.008, 2.486, 23.805], [9.332, 7.308, 16.962], [1.944, 5.725, 21.193], [4.564, 1.376, 22.252], [2.073, 1.954, 14.989], [8.584, 1.896, 16.369], [8.285, 1.014, 22.686], [0.162, 9.466, 16.24], [10.334, 9.398, 20.825], [8.41, 4.141, 22.901], [4.244, 1.839, 17.05], [2.35, 7.24, 17.427], [9.465, 1.989, 18.825], [2.567, 7.757, 21.983], [1.562, 9.689, 21.732], [2.859, 1.243, 18.364], [2.102, 5.175, 17.903], [5.382, 7.382, 13.688], [2.962, 5.498, 14.675], [7.864, 9.242, 12.476], [6.579, 5.726, 15.895], [8.641, 5.36, 13.175], [9.547, 3.589, 13.282], [8.715, 4.468, 18.11], [5.468, 5.392, 14.226], [3.812, 7.709, 14.868], [8.408, 5.055, 15.194], [3.718, 4.534, 16.764], [5.733, 10.038, 15.262], [7.913, 7.751, 18.255], [5.283, 1.256, 13.857], [8.433, 2.97, 14.706], [6.192, 3.597, 16.536]]}, "structure_after_r2SCAN": {"cell_angstrom": [10.5, 10.5, 29.0], "elements": "Si O O Si Si Si Si O O Si Si O Si O O O O O O Si O O Si O O O O Si O Si O Si O O O O O O Si O O O Si O Si O Si Si O Si O Si Si O O Si O O O O O O O Si O Si O O O O O O O O O O Hf O O O O O O Hf Hf O Hf Hf Hf Hf O Hf O O Hf Hf Hf O O O O O O Hf Hf O O O O O O O Hf O O Hf O O O O O Hf O Hf O O O O O O O Hf O Hf O Hf Hf O O O Hf O Hf Hf Mg Ca Mg Mg Mg O O O O O O O Mg Ca Mg O", "tags": "1110011111001010100011011001101010001010101110000111001010011011011101011112112112111111121112112111212211211121221112212111221212211211211122111111111111111111", "positions_angstrom": [[7.216, 9.086, 15.652], [3.273, 5.445, 9.959], [3.852, 9.317, 12.357], [3.596, 3.694, 6.535], [5.059, 10.08, 8.355], [4.785, 3.222, 16.334], [0.434, 3.144, 12.39], [9.696, 10.011, 12.265], [6.845, 2.989, 13.719], [2.285, 8.911, 12.035], [6.963, 6.134, 8.122], [6.933, 4.547, 8.413], [0.113, 0.257, 11.125], [4.485, 0.013, 5.144], [4.93, 6.724, 11.49], [4.47, 0.942, 7.658], [0.174, 1.808, 11.499], [0.477, 1.61, 7.802], [4.698, 9.013, 7.207], [1.615, 8.083, 6.993], [0.317, 1.051, 14.748], [10.274, 5.913, 9.237], [4.222, 6.594, 6.488], [8.737, 3.966, 10.201], [4.555, 1.182, 11.679], [10.227, 4.294, 7.144], [6.672, 10.283, 8.521], [4.899, 10.109, 11.398], [3.238, 0.321, 14.746], [5.058, 1.201, 6.141], [9.296, 6.201, 11.644], [3.952, 9.093, 5.743], [10.011, 0.013, 9.643], [4.401, 7.62, 5.207], [2.312, 8.982, 5.784], [0.42, 6.954, 6.921], [1.733, 2.924, 13.348], [8.428, 6.353, 7.419], [2.984, 4.013, 9.323], [5.656, 6.439, 7.23], [1.609, 10.135, 11.211], [4.059, 3.789, 8.082], [4.8, 2.638, 11.032], [3.415, 2.806, 10.274], [7.483, 3.376, 9.37], [4.502, 2.638, 5.691], [7.608, 0.792, 7.622], [0.862, 3.185, 7.619], [8.03, 2.126, 8.494], [6.551, 6.522, 11.265], [1.432, 8.72, 13.406], [9.856, 5.144, 10.604], [9.959, 5.845, 7.66], [2.048, 3.235, 6.518], [7.086, 7.515, 12.413], [10.395, 0.1, 8.055], [6.894, 6.753, 9.678], [1.39, 3.783, 9.045], [3.802, 5.15, 5.886], [4.566, 9.739, 9.847], [6.204, 2.791, 10.239], [8.996, 0.065, 7.193], [0.594, 4.365, 11.337], [3.313, 6.313, 11.33], [0.916, 9.347, 7.794], [6.0, 4.23, 13.136], [4.768, 3.628, 12.298], [6.337, 10.082, 12.059], [6.688, 1.162, 6.306], [2.427, 7.655, 11.034], [2.917, 7.122, 7.402], [6.908, 5.044, 12.002], [4.194, 7.539, 20.544], [1.783, 3.547, 19.184], [10.173, 9.768, 18.716], [7.063, 0.268, 23.871], [9.856, 5.323, 16.732], [4.118, 2.279, 19.82], [8.992, 6.044, 22.231], [1.627, 8.319, 19.657], [1.53, 1.743, 16.986], [10.257, 4.004, 21.49], [2.846, 5.685, 12.675], [7.807, 2.784, 17.971], [0.624, 8.132, 17.866], [4.107, 2.928, 14.865], [3.494, 8.323, 18.886], [4.011, 9.304, 15.871], [0.415, 2.374, 20.422], [5.59, 5.845, 22.741], [9.461, 7.533, 19.99], [5.936, 2.228, 20.798], [6.766, 6.277, 17.816], [3.903, 9.436, 22.699], [6.248, 9.934, 18.92], [10.658, 6.001, 20.865], [7.929, 7.623, 21.525], [6.719, 1.343, 18.85], [7.597, 9.418, 17.227], [4.18, 10.223, 19.691], [6.975, 4.846, 23.715], [1.217, 4.757, 16.197], [0.695, 7.545, 21.995], [5.823, 9.887, 22.681], [10.266, 0.761, 17.222], [7.037, 8.411, 19.807], [7.736, 2.711, 21.782], [6.653, 6.057, 21.022], [6.569, 3.738, 19.405], [1.659, 0.828, 19.785], [2.314, 2.508, 21.616], [0.582, 5.976, 18.653], [3.067, 0.579, 21.444], [6.388, 7.915, 22.851], [8.4, 9.488, 14.547], [5.86, 5.532, 19.323], [5.059, 8.815, 17.649], [6.708, 0.3, 21.064], [4.948, 4.131, 21.718], [6.82, 7.57, 15.308], [3.836, 6.576, 23.243], [3.196, 4.029, 20.79], [3.901, 5.244, 19.202], [10.449, 9.727, 14.274], [8.871, 9.302, 22.142], [10.215, 0.836, 21.586], [2.707, 9.83, 17.502], [9.227, 2.432, 23.82], [9.528, 7.237, 16.977], [2.163, 5.67, 21.209], [4.783, 1.322, 22.268], [2.196, 1.94, 14.987], [8.739, 1.828, 16.379], [8.505, 0.96, 22.702], [0.302, 9.416, 16.249], [10.558, 9.35, 20.848], [8.629, 4.087, 22.916], [4.416, 1.826, 17.083], [2.532, 7.174, 17.439], [9.65, 1.947, 18.84], [2.786, 7.703, 21.999], [1.781, 9.634, 21.747], [3.041, 1.185, 18.379], [2.294, 5.099, 17.922], [5.534, 7.337, 13.735], [3.12, 5.503, 14.72], [7.942, 9.21, 12.483], [6.739, 5.67, 15.921], [8.73, 5.284, 13.19], [9.648, 3.514, 13.296], [8.888, 4.414, 18.091], [5.594, 5.347, 14.241], [3.953, 7.704, 14.861], [8.566, 5.007, 15.216], [3.95, 4.539, 16.764], [5.878, 9.996, 15.278], [8.095, 7.689, 18.262], [5.381, 1.194, 13.854], [8.514, 2.914, 14.723], [6.385, 3.524, 16.515]]}, "run_times": ["melt and quench of 2 cells with the learned potential PET-MAD, 64 runs (160 atoms): 2,763 to 6,867 s each on 4 vCPUs (AMD EPYC).", "r²SCAN relaxation, 128 runs (160 atoms): 96 to 1,149 s each on 16 vCPUs (AMD EPYC, Intel Xeon).", "HSE06 single point, 4 runs (160 atoms): 396 to 776 s each on 16 vCPUs (AMD EPYC, Intel Xeon)."]}